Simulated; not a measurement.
{"kind": "the pinning of a ferroelectric domain wall by a point defect", "material": "GaN", "phase": "wurtzite (P6₃mc), whose non-polar parent has flat hexagonal layers. That phase is assumed, and needn't be the stable one, nor switch in practice", "condition": "on its own relaxed lattice", "wall": "180° wall on (10-10), the zigzag inversion boundary IDB*", "defect": "Fe in place of Ga, neutral", "site": "at (0.333, 0.667, 0) of the non-polar parent's cell", "method": "Plane-wave PAW DFT at 0 K, with no applied field and no zero-point energy, in our DFT code, whose builds are named with the runs below. The main method is r²SCAN+rVV10, on whose forces the structures were relaxed. The periodic cell has 216 sites and two walls, and is 25 Å long. Its vectors are held at the clean cell's, midway through a step. The defect repeats every 9.5 Å along the wall, one to 99 Å², and every energy is for that area. One wall was put at 4 places, 2.8 Å apart. At each, the defect began on its own site, wherever the switching had carried that, and its diffusion wasn't searched. Deep in a domain the defect lies 7.3 Å or more from either wall. Each time DFT relaxed it, the learned potential PET-MAD then relaxed 11 shaken copies, and DFT tried the lowest other forms that it found, and those from the wall's other places, if any. A wall's stated distance leaves out any slide or lean of under a fifth of a step. At its lowest place, the host's moves and any empty site count from a clean cell whose wall lies only about there, which can shift them by 0.1 Å or more. A climbing elastic band joins each place to the next. It began on the clean wall's path, and on another too where PET-MAD found a lower one from other orders of the moving rows. The wall was held flat, so that all the rows of atoms in one plane reverse together, and PET-MAD proposed the band's steps. A wall that moves row by row meets lower barriers. The values in r²SCAN, PBEsol, LDA and HSE06 are single points on the main method's structures, stretched to each one's own lattice, which tend to agree better than separate relaxations would. Our DFT code's energies are on a shifted 2×2×1 k-mesh, at a cutoff of 540 eV (510 in HSE06). Its search for lower electronic states was on for each of those points, and the defect's were spin-polarised.", "numerical_checks": "For 55 cases in AlN, GaN and ZnO, a cell of 1.5 or 2 times the area, with longer columns, changed 54 bindings by 0.012 eV on average (7% of their mean size, and 0.15 eV at most, though some under 0.04 eV rose by half or more), and one by 0.22 eV, or 46% (GaN's N vacancy with a charge of +3, which took another form in the wider cell). But the barrier through the defect, less the clean wall's, fell in 46 of the 47 that have one, on average by about 100% of its mean size, and in nine enough to change its sign. For three defects in PbTiO₃, at 2.25 times the area, those two changes were 27% and 87%. For six at HfO₂'s Pbca wall, at twice the area, they were 7% and 104%, and for a charged vacancy the second changed sign. At another of HfO₂'s (010) walls three bindings fell by 8 to 38%, most for a charged vacancy that had held the wall partway through a step. So barriers, and such bindings, hold only for the cell that is named. Other walls of fluorites, and the niobates, hadn't been compared so. In 16 cases VASP's bindings on the same structures differed by 4% on average. Three times as many shaken copies changed none of 15 defects in AlN, HfO₂ and PbTiO₃ by over 1 meV, but shakes can miss a lower form altogether. Only fluorites can have had such starts, and the method says if they did. ", "series": ["The 180° wall on (10-10), the zigzag inversion boundary IDB*, in GaN, on its own relaxed lattice, with a defect at (0.333, 0.667, 0) of the non-polar parent's cell, in a supercell of 216 sites, changing the defect"], "lab_check": "No measured barrier or binding energy was found, nor any directly measured wall energy, so those are unchecked. The main method met five of six marks on walls' structure and gap, which were set beforehand. At GaN's (10-10) wall one domain's Ga layers lie 7.5 pm along c from the other's N layers, against a measured 8 ± 1 (7% less), and the wall expands by 4.7 pm, against 0 ± 4, which is the miss (1.7% of the planes' spacing; Labat et al., doi:10.1021/acsnano.5b03857). That plane is lower than (11-20), as is seen. The gap there is unchanged within 0.4%, where luminescence suggests a fall of 0.55% (arXiv:1607.04036). That met its mark only barely, so small changes of a gap shouldn't be trusted. In GaN with 31% Sc, the steps between facing columns are 2% larger for the metals, and 15% smaller for N, than those imaged in a film that its authors modelled at that share (arXiv:2312.08645).", "frame": "The wall lies in the xy plane, with the domain A above it and B below, and a step moves it upwards, so that B grows. From the non-polar parent, A's cations are shifted against its anions towards +x, and B's towards −x, and at a 90° wall both towards +z as well. A row is a line of atoms along x.", "meanings": "The binding energy is how far the lowest of the wall's places lies below the defect deep in the domain that it prefers. It's about zero or negative for a defect that repels the wall. The highest climb is the largest rise from any place to a later one as the wall passes, where steps beyond those calculated are taken to have the clean barrier.", "binding_energy_eV": {"r²SCAN+rVV10": 0.073, "r²SCAN": 0.072, "PBEsol": 0.076, "LDA": 0.085, "HSE06": 0.067}, "energy_deep_in_B_less_that_deep_in_A_eV": {"r²SCAN+rVV10": 0.0, "r²SCAN": 0.0, "PBEsol": 0.0, "LDA": 0.0, "HSE06": 0.0}, "clean_wall's_barrier_eV": {"r²SCAN+rVV10": 3.439, "r²SCAN": 3.418, "PBEsol": 3.305, "LDA": 3.459, "HSE06": 3.425}, "barrier_of_the_step_through_the_defect_upwards_and_downwards_eV": {"r²SCAN+rVV10": [3.308, 3.242], "r²SCAN": [3.287, 3.223], "PBEsol": [3.128, 3.063], "LDA": [3.269, 3.196], "HSE06": [3.305, 3.248]}, "highest_climb_to_pass_the_defect_upwards_and_downwards_eV": {"r²SCAN+rVV10": [3.517, 3.512], "r²SCAN": [3.494, 3.49], "PBEsol": [3.382, 3.381], "LDA": [3.545, 3.544], "HSE06": [3.497, 3.492]}, "agreement": "The methods agree on the sign of the defect's binding energy to the wall, and span 21% of the largest value. The methods agree on the sign of the barrier of the step through the defect, as the mean of its two directions, less the clean wall's, and span 35% of the largest value. The methods agree on the sign of the highest climb to pass the defect, in the harder direction, less the clean wall's barrier, and span 16% of the largest value.", "as_the_wall_passes": {"states": ["defect deep in A", "wall 3.7 Å below the defect", "top of band 1", "wall 0.9 Å below the defect", "top of band 2", "wall 1.8 Å above the defect", "top of band 3", "wall 4.6 Å above the defect", "defect deep in B"], "energies_eV": {"r²SCAN+rVV10": [0.0, -0.006, 3.431, -0.073, 3.234, -0.007, 3.443, 0.001, 0.0], "r²SCAN": [0.0, -0.006, 3.41, -0.072, 3.215, -0.007, 3.422, 0.001, 0.0], "PBEsol": [0.0, -0.007, 3.287, -0.076, 3.052, -0.012, 3.306, 0.002, 0.0], "LDA": [0.0, -0.009, 3.44, -0.085, 3.184, -0.012, 3.459, 0.002, 0.0], "HSE06": [0.0, -0.004, 3.417, -0.067, 3.238, -0.01, 3.431, 0.001, 0.0]}}, "in_r²SCAN+rVV10": {"clean_wall_energy_mJ_per_m2": 343, "single_domain": {"lattice_Å": {"a": 3.177, "c": 5.174}, "change_of_polarisation_as_the_wall_passes_by_Berry_phases_µC_per_cm2": 268.4}, "deep_in_A": {"Fe in place of Ga": {"distances_to_the_nearest_counter_ions_Å": [1.96, 1.96, 1.96, 1.96, 3.22], "Bader_charge": 1.54, "moment_µB": 3.9}, "furthest_move_of_a_host_atom": "N, by 0.02 Å"}, "deep_in_B": {"Fe in place of Ga": {"distances_to_the_nearest_counter_ions_Å": [1.96, 1.96, 1.96, 1.96, 3.22], "Bader_charge": 1.54, "moment_µB": 3.9}, "furthest_move_of_a_host_atom": "N, by 0.02 Å"}, "at_the_lowest_of_the_wall's_places": {"Fe in place of Ga": {"distances_to_the_nearest_counter_ions_Å": [1.95, 1.95, 1.96, 2.0, 3.19], "Bader_charge": 1.53, "moment_µB": 3.89}, "furthest_move_of_a_host_atom": "N, by 0.03 Å"}}, "from_the_last_filled_level_to_the_first_empty_one_on_the_k-mesh_deep_in_A_deep_in_B_and_at_the_lowest_place_eV": {"r²SCAN+rVV10": [2.15, 2.15, 2.05], "HSE06": [3.64, 3.63, 3.58], "with_the_walls_and_no_defect": {"r²SCAN+rVV10": 3.28, "HSE06": 4.11}}, "structure_in_r²SCAN+rVV10": {"about": "The atoms within 3.9 Å of the defect at the lowest of the wall's places, in Å from it.", "atoms": ["Fe 0.000 0.000 0.000", "N -0.624 1.605 0.911", "N -0.624 -1.605 0.911", "N -0.073 0.000 -1.954", "N 1.999 0.000 0.004", "Ga 1.906 0.000 -1.935", "Ga -2.563 1.590 0.886", "Ga -2.564 -1.590 0.886", "Ga 0.028 -1.589 2.741", "Ga 0.028 1.590 2.741", "Ga 0.002 -3.180 0.014", "Ga 0.002 3.180 0.014", "Ga 2.608 -1.594 0.890", "Ga 2.608 1.594 0.890", "N -3.194 0.000 0.007", "Ga -0.695 -1.595 -2.820", "Ga -0.695 1.595 -2.820", "N -0.615 0.000 3.650", "N -0.066 -3.177 -1.930", "N -0.066 3.177 -1.930", "N 1.974 -1.589 2.732", "N 1.974 1.589 2.732", "N 1.982 -3.178 0.005", "N 1.982 3.179 0.005", "Ga -3.257 0.000 -1.935"]}, "run_times": ["r²SCAN+rVV10 relaxation of the unit cell in our DFT code, with starts or steps proposed by the learned potential PET-MAD, and its Berry phases (4 atoms): 25 s on 8 vCPUs (AMD EPYC).", "r²SCAN+rVV10 relaxations and elastic bands of a clean wall in our DFT code, with starts or steps proposed by the learned potential PET-MAD (36 atoms): 317 s on 8 vCPUs (AMD EPYC).", "r²SCAN+rVV10 single points in our DFT code, with a search for lower electronic states (36 atoms): 57 s on 8 vCPUs (AMD EPYC).", "r²SCAN+rVV10 relaxations and elastic bands of the clean wall in the defect's cell, in our DFT code, with starts or steps proposed by the learned potential PET-MAD (216 atoms): 1,612 s on 32 vCPUs (AMD EPYC).", "r²SCAN+rVV10 relaxations of the defect with the wall at one place, in our DFT code, with starts or steps proposed by the learned potential PET-MAD, 6 runs (216 atoms): 128 to 168 s each on 32 vCPUs (AMD EPYC, Intel Xeon).", "r²SCAN+rVV10 relaxations in our DFT code, where the defect's forms at the wall's places differed, from each other's: 5 s on 32 vCPUs (AMD EPYC).", "r²SCAN+rVV10 elastic bands of one step of the wall, in our DFT code, with starts or steps proposed by the learned potential PET-MAD, 3 runs (216 atoms): 1,053 to 1,249 s each on 32 vCPUs (AMD EPYC).", "r²SCAN+rVV10 single points in our DFT code, with a search for lower electronic states, 2 runs (216 atoms): 145 to 2,603 s each on 32 vCPUs (AMD EPYC).", "r²SCAN relaxation of the unit cell in our DFT code, with starts or steps proposed by the learned potential PET-MAD, and its Berry phases (4 atoms): 25 s on 8 vCPUs (AMD EPYC).", "r²SCAN single points in our DFT code, with a search for lower electronic states, 2 runs (216 atoms): 123 to 3,123 s each on 32 vCPUs (AMD EPYC).", "PBEsol relaxation of the unit cell in our DFT code, with starts or steps proposed by the learned potential PET-MAD, and its Berry phases (4 atoms): 22 s on 8 vCPUs (AMD EPYC).", "PBEsol single points in our DFT code, with a search for lower electronic states, 2 runs (216 atoms): 95 to 1,875 s each on 32 vCPUs (AMD EPYC).", "LDA relaxation of the unit cell in our DFT code, with starts or steps proposed by the learned potential PET-MAD, and its Berry phases (4 atoms): 28 s on 8 vCPUs (AMD EPYC).", "LDA single points in our DFT code, with a search for lower electronic states, 2 runs (216 atoms): 84 to 2,624 s each on 32 vCPUs (AMD EPYC, Intel Xeon).", "HSE06 relaxation of the unit cell in our DFT code, with starts or steps proposed by the learned potential PET-MAD (4 atoms): 28 s on 8 vCPUs (AMD EPYC).", "HSE06 single points in our DFT code, with a search for lower electronic states (216 atoms): 105 s on one H200.", "HSE06 single points in our DFT code, with a search for lower electronic states (216 atoms): 22,645 s on 60 vCPUs (Intel Xeon)."]}